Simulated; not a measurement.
{"material": "CuGa₂ on 4H-SiC(000-1)", "family": "contacts to silicon carbide", "design": {"semiconductor": "4H-SiC", "face": "(000-1)", "contact": "CuGa2"}, "name": "CuGa₂ on 4H-SiC(000-1)", "semiconductor": "4H-SiC", "semiconductor_face": "(000-1)", "contact": "CuGa2", "contact_structure": "relaxed from COD 1524302", "contact_space_group": "P4/mmm", "spin": "none, so any magnetic order is left out", "terminating_element": null, "segregated_element": null, "method": "Periodic cells of alternating semiconductor and contact, each with two interfaces and its own orientation of the contact, which takes the strain. The learned potential PET-MAD chose each cell's endings and arrangement. Our DFT code then relaxed all but the semiconductor's middle in r²SCAN (PAW, 480 eV). A barrier joins r²SCAN's Fermi level to the bulk's HSE06 band edges through the electrostatic potential in that middle, with spin–orbit coupling in the valence edge. It is the named face's, and the interface energy is the mean of that face's and the opposite one's. The interface energy is against the bulk semiconductor and the strained contact, whose strain energy is the learned potential's, at the chemical potentials given, and against the pure element for any added atoms. A relaxation has settled once its forces are under 0.12 eV/Å and the next step promises under 0.03 eV, or once they are under 0.35 eV/Å and two steps have gained under 0.03 eV.", "check_against_measurements": {"summary": "This method failed its comparison with measurements on such contacts. Against 8 published barriers of cleanly laid or reacted contacts on bare 6H-SiC, it was 0.39 eV off (root mean square), and 0.18 eV too high on average. Seven more, on oxygen-covered 3C-SiC, were 0.71 eV too low. Over all 15, the difference between two contacts was 0.51 eV off, which is worse than the 0.41 eV of predicting none, and had the right sign in only 12 of 23 pairs that differ by 0.2 eV or more. Most compounds, and interface energies, are unchecked. The calculated gaps are 0.11 to 0.14 eV under the measured ones in Hara's thesis (Kyoto University). So these values are this method's, and aren't known to be a real contact's.", "properties": {}}, "notes": ["on this polar face the barrier is rough, as the potential's slope in the semiconductor's middle is followed in a straight line to the face", "every interface is clean and at 0 K; the search lets the outer 3 to 4 Å of each crystal mix, which for a reactive metal can take up most or all of the contact, as that may be only 11 Å thick", "the search is short and can miss the lowest arrangement, and the barriers have no image lowering or band bending", "the k-mesh is shifted to leave out the zone's centre, so states at a band's very edge aren't sampled; a negative barrier means that the Fermi level lies in the band, and its size is rough", "VASP supplied the band edges' small steps from the k-mesh to the true extrema, and the spin–orbit shift", "the search could add or remove outer atoms, so the element that meets the contact needn't be the one that usually ends this face"], "electron_barrier_eV": 1.98, "hole_barrier_eV": 1.16, "hse06_band_gap_eV": 3.14, "interface_energy_J_per_m2": 1.03, "values_are": "means over the cells", "cells_without_a_result": 0, "barrier_standard_error_eV": 0.19, "barrier_standard_error_is": "from the 0.27 eV by which such a contact's cells usually scatter", "chemical_potentials_against_the_elements_eV": {"Si": -0.36, "C": -0.36, "Cu": -0.12, "Ga": -0.06}, "cells": [{"contact_face": "(001)", "contact_strains_percent": [-1.7, -5.4], "area_angstrom2": 73.7, "formula": "C81Cu30Ga58Si81", "electron_barrier_eV": 2.0, "hole_barrier_eV": 1.14, "interface_energy_J_per_m2": 1.04, "rough_electron_barrier_at_the_opposite_face_eV": 1.53, "k_mesh": [6, 2, 1], "largest_force_eV_per_angstrom": 0.056, "relaxation_settled": true, "thickest_mixed_layer_angstrom": 0.0, "contact_atoms": 88, "contact_atoms_over_3.6_angstrom_from_the_semiconductors": 70, "structure_from_the_learned_potential": {"lattice_angstrom": [[4.614, 2.664, 0.0], [-9.227, 10.655, 0.0], [-0.087, 3.629, 40.51]], "species": ["Cu", "Cu", "Cu", "Cu", "Cu", "Cu", "Cu", "Cu", "Cu", "Cu", "Ga", "Ga", "Ga", "Ga", "Ga", "Ga", "Ga", "Ga", "Ga", "Si", "Si", "Si", "Si", "Si", "Si", "Si", "Si", "Si", "C", "C", "C", "C", "C", "C", "C", "C", "C", "Si", "Si", "Si", "Si", "Si", "Si", "Si", "Si", "Si", "C", "C", "C", "C", "C", "C", "C", "C", "C", "Si", "Si", "Si", "Si", "Si", "Si", "Si", "Si", "Si", "C", "C", "C", "C", "C", "C", "C", "C", "C", "Si", "Si", "Si", "Si", "Si", "Si", "Si", "Si", "Si", "C", "C", "C", "C", "C", "C", "C", "C", "C", "Si", "Si", "Si", "Si", "Si", "Si", "Si", "Si", "Si", "C", "C", "C", "C", "C", "C", "C", "C", "C", "Si", "Si", "Si", "Si", "Si", "Si", "Si", "Si", "Si", "C", "C", "C", "C", "C", "C", "C", "C", "C", "Si", "Si", "Si", "Si", "Si", "Si", "Si", "Si", "Si", "C", "C", "C", "C", "C", "C", "C", "C", "C", "Si", "Si", "Si", "Si", "Si", "Si", "Si", "Si", "Si", "C", "C", "C", "C", "C", "C", "C", "C", "C", "Si", "Si", "Si", "Si", "Si", "Si", "Si", "Si", "Si", "C", "C", "C", "C", "C", "C", "C", "C", "C", "Ga", "Ga", "Ga", "Ga", "Ga", "Ga", "Ga", "Ga", "Ga", "Cu", "Cu", "Cu", "Cu", "Cu", "Cu", "Cu", "Cu", "Cu", "Cu", "Ga", "Ga", "Ga", "Ga", "Ga", "Ga", "Ga", "Ga", "Ga", "Ga", "Ga", "Ga", "Ga", "Ga", "Ga", "Ga", "Ga", "Ga", "Ga", "Ga", "Cu", "Cu", "Cu", "Cu", "Cu", "Cu", "Cu", "Cu", "Cu", "Cu", "Ga", "Ga", "Ga", "Ga", "Ga", "Ga", "Ga", "Ga", "Ga", "Ga", "Ga", "Ga", "Ga", "Ga", "Ga", "Ga", "Ga", "Ga", "Ga", "Ga"], "cartesian_positions_angstrom": [[2.75, 3.378, -14.642], [0.37, 2.004, -14.626], [1.379, 5.753, -14.607], [-5.108, 11.657, -14.606], [-0.98, 4.381, -14.588], [-7.476, 10.3, -14.588], [-3.736, 9.253, -14.509], [-4.633, 5.482, -14.51], [-6.061, 7.916, -14.507], [-2.342, 6.801, -14.507], [-0.068, 0.138, -12.867], [-1.462, 2.553, -12.868], [-3.227, 11.023, -12.828], [-2.842, 5.029, -12.832], [-1.742, 8.464, -12.797], [-4.315, 7.593, -12.802], [-0.211, 5.814, -12.79], [-5.845, 10.241, -12.795], [1.57, 2.689, -12.724], [-1.553, 8.03, -10.394], [-0.005, 0.012, -10.401], [-1.533, 2.657, -10.402], [-4.589, 7.962, -10.394], [-3.086, 10.684, -10.398], [-3.057, 5.307, -10.398], [-0.011, 5.369, -10.395], [-6.123, 10.627, -10.396], [1.55, 2.672, -10.355], [-0.004, 3.572, -9.781], [-7.675, 11.531, -9.78], [-4.6, 6.192, -9.765], [-1.555, 6.244, -9.767], [-3.091, 8.905, -9.765], [-6.137, 8.852, -9.767], [1.548, 6.205, -9.762], [-4.62, 11.559, -9.762], [3.085, 3.559, -9.75], [-1.544, 6.227, -7.87], [-7.683, 11.54, -7.874], [-0.002, 3.563, -7.875], [-3.082, 8.889, -7.869], [-4.611, 6.211, -7.869], [-6.147, 8.873, -7.871], [-4.616, 11.55, -7.869], [-3.074, 3.551, -7.869], [3.08, 3.558, -7.862], [0.006, 1.782, -7.261], [-7.687, 9.766, -7.258], [-1.54, 4.447, -7.258], [-3.081, 7.111, -7.254], [-1.537, 9.764, -7.254], [0.001, 7.102, -7.252], [-4.618, 9.774, -7.253], [1.538, 4.442, -7.252], [-6.153, 12.435, -7.252], [0.003, 1.779, -5.355], [-7.688, 9.768, -5.354], [-6.151, 12.432, -5.352], [-6.151, 7.103, -5.352], [-4.614, 9.77, -5.352], [0.001, 7.104, -5.352], [-3.077, 7.106, -5.352], [1.538, 4.441, -5.352], [-1.537, 4.443, -5.354], [1.539, 0.889, -4.725], [-6.151, 8.879, -4.724], [-4.613, 11.545, -4.724], [-4.613, 6.216, -4.724], [-3.077, 8.881, -4.724], [-3.075, 3.553, -4.724], [-1.538, 6.217, -4.724], [3.078, 3.554, -4.726], [0.0, 3.553, -4.725], [1.538, 0.888, -2.832], [-6.152, 8.879, -2.832], [-4.614, 11.543, -2.832], [-4.614, 6.215, -2.832], [-3.076, 8.879, -2.832], [-3.076, 3.552, -2.832], [-1.538, 6.215, -2.832], [3.076, 3.552, -2.832], [0.0, 3.552, -2.832], [-6.152, 10.655, -2.209], [-4.614, 7.991, -2.209], [-3.076, 10.655, -2.209], [-3.076, 5.327, -2.209], [-1.538, 7.991, -2.209], [-1.538, 2.664, -2.209], [0.0, 5.327, -2.209], [0.0, 0.0, -2.209], [1.538, 2.664, -2.209], [-6.152, 10.655, -0.315], [-4.614, 7.991, -0.315], [-3.076, 10.655, -0.315], [-3.076, 5.327, -0.315], [-1.538, 7.991, -0.315], [-1.538, 2.664, -0.315], [0.0, 5.327, -0.315], [0.0, 0.0, -0.315], [1.538, 2.664, -0.315], [1.538, 0.888, 0.315], [-6.152, 8.879, 0.315], [-4.614, 11.543, 0.315], [-4.614, 6.215, 0.315], [-3.076, 8.879, 0.315], [-3.076, 3.552, 0.315], [-1.538, 6.215, 0.315], [3.076, 3.552, 0.315], [0.0, 3.552, 0.315], [1.538, 0.888, 2.203], [-6.152, 8.879, 2.203], [-4.614, 11.543, 2.203], [-4.614, 6.215, 2.203], [-3.076, 8.879, 2.203], [-3.076, 3.552, 2.203], [-1.538, 6.215, 2.203], [3.076, 3.552, 2.203], [0.0, 3.552, 2.203], [0.0, 1.776, 2.826], [-7.69, 9.767, 2.826], [-6.152, 12.431, 2.826], [-6.152, 7.103, 2.826], [-4.614, 9.767, 2.826], [0.0, 7.103, 2.826], [-3.076, 7.103, 2.826], [1.538, 4.44, 2.826], [-1.538, 4.44, 2.826], [-0.001, 1.775, 4.724], [-7.691, 9.767, 4.726], [-6.152, 12.429, 4.726], [-6.153, 7.104, 4.725], [-4.614, 9.767, 4.725], [0.001, 7.103, 4.724], [-3.077, 7.102, 4.723], [1.539, 4.438, 4.725], [-1.538, 4.439, 4.723], [1.536, 0.888, 5.356], [-6.153, 8.881, 5.357], [-4.615, 11.541, 5.357], [-4.615, 6.216, 5.355], [-3.077, 8.877, 5.352], [-3.075, 3.55, 5.355], [-1.538, 6.215, 5.349], [3.076, 3.548, 5.357], [-0.001, 3.55, 5.352], [-1.539, 6.212, 7.238], [-0.002, 3.549, 7.243], [-3.077, 8.875, 7.243], [1.536, 0.888, 7.25], [-4.612, 11.536, 7.251], [-4.615, 6.216, 7.248], [-3.074, 3.547, 7.249], [3.078, 3.543, 7.252], [-6.155, 8.881, 7.252], [-1.54, 7.984, 7.864], [-3.073, 5.326, 7.864], [-0.005, 5.324, 7.864], [-1.534, 2.655, 7.871], [-4.616, 7.995, 7.871], [1.532, 2.666, 7.871], [-3.074, 10.644, 7.872], [-6.156, 10.66, 7.875], [-9.222, 10.644, 7.875], [-1.543, 7.978, 9.763], [-0.011, 5.324, 9.763], [-3.068, 5.328, 9.764], [-1.523, 2.648, 9.774], [1.527, 2.672, 9.775], [-4.616, 8.007, 9.774], [-3.07, 10.636, 9.775], [-9.213, 10.633, 9.781], [-6.16, 10.672, 9.781], [-4.621, 6.218, 10.333], [-3.074, 3.539, 10.332], [3.086, 3.524, 10.364], [-6.167, 8.896, 10.364], [1.523, 0.909, 10.387], [-4.6, 11.513, 10.388], [-0.009, 3.564, 10.395], [-3.066, 8.859, 10.396], [-1.538, 6.212, 10.394], [1.576, 6.147, 12.291], [-4.651, 6.28, 12.292], [-6.282, 9.08, 12.348], [3.188, 3.33, 12.347], [1.396, 1.107, 12.402], [-4.489, 11.297, 12.403], [-0.072, 3.679, 12.425], [-2.994, 8.738, 12.426], [-1.53, 6.209, 12.432], [-8.433, 10.193, 14.162], [-4.736, 9.197, 14.16], [-6.148, 11.56, 14.166], [-0.548, 1.944, 14.158], [-3.332, 6.793, 14.163], [-1.93, 4.363, 14.162], [-2.496, 10.465, 14.174], [-1.13, 8.06, 14.169], [1.67, 3.247, 14.176], [0.27, 5.634, 14.17], [-1.532, 6.211, 15.87], [-2.934, 8.637, 15.88], [-4.32, 11.046, 15.879], [3.538, 2.773, 15.853], [2.16, 5.151, 15.812], [-3.838, 4.88, 15.795], [-5.218, 7.275, 15.815], [-6.589, 9.655, 15.854], [1.26, 1.378, 15.877], [-0.132, 3.783, 15.877], [-1.522, 6.203, 18.344], [-2.909, 8.608, 18.355], [-4.291, 11.002, 18.36], [3.554, 2.738, 18.346], [2.169, 5.134, 18.318], [-3.828, 4.868, 18.306], [-5.209, 7.263, 18.322], [-6.587, 9.651, 18.346], [1.258, 1.39, 18.357], [-0.132, 3.795, 18.35], [-1.06, 8.074, 20.031], [-2.442, 10.467, 20.049], [-8.437, 10.191, 20.052], [-0.6, 1.935, 20.036], [-1.99, 4.337, 20.024], [-3.374, 6.738, 20.029], [-4.753, 9.134, 20.048], [-6.13, 11.522, 20.053], [1.712, 3.27, 20.038], [0.325, 5.674, 20.027], [-1.527, 6.207, 21.714], [-2.911, 8.609, 21.742], [-4.292, 11.004, 21.772], [3.553, 2.742, 21.754], [2.166, 5.138, 21.734], [-3.831, 4.871, 21.733], [-5.21, 7.264, 21.753], [-6.589, 9.654, 21.772], [1.253, 1.396, 21.744], [-0.138, 3.801, 21.716], [-1.523, 6.198, 24.19], [-2.913, 8.62, 24.237], [-4.296, 11.018, 24.29], [3.549, 2.746, 24.263], [2.166, 5.127, 24.235], [-3.826, 4.853, 24.234], [-5.196, 7.241, 24.264], [-6.569, 9.627, 24.29], [1.275, 1.364, 24.238], [-0.125, 3.777, 24.191]]}, "structure_relaxed_in_r2scan": {"lattice_angstrom": [[4.614, 2.664, 0.0], [-9.227, 10.655, 0.0], [-0.108, 3.63, 40.563]], "species": ["Cu", "Cu", "Cu", "Cu", "Cu", "Cu", "Cu", "Cu", "Cu", "Cu", "Ga", "Ga", "Ga", "Ga", "Ga", "Ga", "Ga", "Ga", "Ga", "Si", "Si", "Si", "Si", "Si", "Si", "Si", "Si", "Si", "C", "C", "C", "C", "C", "C", "C", "C", "C", "Si", "Si", "Si", "Si", "Si", "Si", "Si", "Si", "Si", "C", "C", "C", "C", "C", "C", "C", "C", "C", "Si", "Si", "Si", "Si", "Si", "Si", "Si", "Si", "Si", "C", "C", "C", "C", "C", "C", "C", "C", "C", "Si", "Si", "Si", "Si", "Si", "Si", "Si", "Si", "Si", "C", "C", "C", "C", "C", "C", "C", "C", "C", "Si", "Si", "Si", "Si", "Si", "Si", "Si", "Si", "Si", "C", "C", "C", "C", "C", "C", "C", "C", "C", "Si", "Si", "Si", "Si", "Si", "Si", "Si", "Si", "Si", "C", "C", "C", "C", "C", "C", "C", "C", "C", "Si", "Si", "Si", "Si", "Si", "Si", "Si", "Si", "Si", "C", "C", "C", "C", "C", "C", "C", "C", "C", "Si", "Si", "Si", "Si", "Si", "Si", "Si", "Si", "Si", "C", "C", "C", "C", "C", "C", "C", "C", "C", "Si", "Si", "Si", "Si", "Si", "Si", "Si", "Si", "Si", "C", "C", "C", "C", "C", "C", "C", "C", "C", "Ga", "Ga", "Ga", "Ga", "Ga", "Ga", "Ga", "Ga", "Ga", "Cu", "Cu", "Cu", "Cu", "Cu", "Cu", "Cu", "Cu", "Cu", "Cu", "Ga", "Ga", "Ga", "Ga", "Ga", "Ga", "Ga", "Ga", "Ga", "Ga", "Ga", "Ga", "Ga", "Ga", "Ga", "Ga", "Ga", "Ga", "Ga", "Ga", "Cu", "Cu", "Cu", "Cu", "Cu", "Cu", "Cu", "Cu", "Cu", "Cu", "Ga", "Ga", "Ga", "Ga", "Ga", "Ga", "Ga", "Ga", "Ga", "Ga", "Ga", "Ga", "Ga", "Ga", "Ga", "Ga", "Ga", "Ga", "Ga", "Ga"], "cartesian_positions_angstrom": [[2.762, 3.378, -14.671], [0.378, 2.005, -14.67], [1.377, 5.777, -14.636], [-5.081, 11.635, -14.633], [-0.968, 4.376, -14.635], [-7.464, 10.3, -14.628], [-3.689, 9.214, -14.578], [-4.634, 5.521, -14.574], [-6.049, 7.929, -14.568], [-2.31, 6.783, -14.577], [-0.053, 0.114, -12.89], [-1.474, 2.574, -12.892], [-3.212, 10.949, -12.837], [-2.889, 5.076, -12.837], [-1.727, 8.396, -12.809], [-4.359, 7.636, -12.807], [-0.197, 5.747, -12.797], [-5.89, 10.275, -12.795], [1.573, 2.67, -12.742], [-1.556, 8.033, -10.384], [-0.01, 0.008, -10.417], [-1.539, 2.656, -10.418], [-4.591, 7.96, -10.382], [-3.088, 10.682, -10.388], [-3.062, 5.308, -10.388], [-0.015, 5.372, -10.39], [-6.125, 10.624, -10.388], [1.547, 2.671, -10.362], [-0.007, 3.572, -9.786], [-7.679, 11.531, -9.783], [-4.603, 6.196, -9.749], [-1.554, 6.244, -9.757], [-3.091, 8.903, -9.75], [-6.138, 8.855, -9.755], [1.546, 6.208, -9.755], [-4.62, 11.558, -9.756], [3.083, 3.56, -9.752], [-1.546, 6.228, -7.866], [-7.684, 11.539, -7.879], [-0.003, 3.562, -7.88], [-3.084, 8.889, -7.861], [-4.611, 6.207, -7.861], [-6.148, 8.87, -7.865], [-4.618, 11.55, -7.868], [-3.074, 3.549, -7.867], [3.079, 3.556, -7.868], [0.005, 1.782, -7.258], [-7.687, 9.766, -7.25], [-1.539, 4.446, -7.251], [-3.082, 7.11, -7.242], [-1.537, 9.762, -7.242], [0.001, 7.098, -7.242], [-4.62, 9.774, -7.242], [1.538, 4.44, -7.248], [-6.154, 12.435, -7.248], [0.002, 1.778, -5.356], [-7.689, 9.768, -5.352], [-6.153, 12.432, -5.352], [-6.152, 7.102, -5.348], [-4.616, 9.77, -5.349], [0.0, 7.102, -5.349], [-3.078, 7.106, -5.348], [1.537, 4.439, -5.352], [-1.538, 4.442, -5.353], [1.537, 0.889, -4.723], [-6.152, 8.879, -4.721], [-4.614, 11.546, -4.722], [-4.614, 6.215, -4.72], [-3.078, 8.881, -4.72], [-3.075, 3.551, -4.722], [-1.539, 6.216, -4.721], [3.077, 3.554, -4.725], [-0.0, 3.552, -4.723], [1.538, 0.888, -2.832], [-6.152, 8.879, -2.832], [-4.614, 11.543, -2.832], [-4.614, 6.215, -2.832], [-3.076, 8.879, -2.832], [-3.076, 3.552, -2.832], [-1.538, 6.215, -2.832], [3.076, 3.552, -2.832], [0.0, 3.552, -2.832], [-6.152, 10.655, -2.209], [-4.614, 7.991, -2.209], [-3.076, 10.655, -2.209], [-3.076, 5.327, -2.209], [-1.538, 7.991, -2.209], [-1.538, 2.664, -2.209], [0.0, 5.327, -2.209], [0.0, 0.0, -2.209], [1.538, 2.664, -2.209], [-6.152, 10.655, -0.315], [-4.614, 7.991, -0.315], [-3.076, 10.655, -0.315], [-3.076, 5.327, -0.315], [-1.538, 7.991, -0.315], [-1.538, 2.664, -0.315], [0.0, 5.327, -0.315], [0.0, 0.0, -0.315], [1.538, 2.664, -0.315], [1.538, 0.888, 0.315], [-6.152, 8.879, 0.315], [-4.614, 11.543, 0.315], [-4.614, 6.215, 0.315], [-3.076, 8.879, 0.315], [-3.076, 3.552, 0.315], [-1.538, 6.215, 0.315], [3.076, 3.552, 0.315], [0.0, 3.552, 0.315], [1.538, 0.888, 2.203], [-6.152, 8.879, 2.203], [-4.614, 11.543, 2.203], [-4.614, 6.215, 2.203], [-3.076, 8.879, 2.203], [-3.076, 3.552, 2.203], [-1.538, 6.215, 2.203], [3.076, 3.552, 2.203], [0.0, 3.552, 2.203], [0.0, 1.776, 2.826], [-7.69, 9.767, 2.826], [-6.152, 12.431, 2.826], [-6.152, 7.103, 2.826], [-4.614, 9.767, 2.826], [0.0, 7.103, 2.826], [-3.076, 7.103, 2.826], [1.538, 4.44, 2.826], [-1.538, 4.44, 2.826], [0.0, 1.775, 4.723], [-7.689, 9.767, 4.724], [-6.15, 12.429, 4.724], [-6.151, 7.104, 4.724], [-4.613, 9.766, 4.724], [0.001, 7.103, 4.724], [-3.076, 7.103, 4.722], [1.54, 4.438, 4.724], [-1.537, 4.438, 4.722], [1.538, 0.888, 5.353], [-6.152, 8.881, 5.355], [-4.612, 11.54, 5.354], [-4.613, 6.215, 5.354], [-3.075, 8.878, 5.35], [-3.074, 3.55, 5.354], [-1.538, 6.214, 5.348], [3.078, 3.549, 5.355], [0.0, 3.551, 5.35], [-1.536, 6.214, 7.236], [0.001, 3.551, 7.24], [-3.073, 8.877, 7.24], [1.539, 0.891, 7.246], [-4.609, 11.539, 7.247], [-4.614, 6.217, 7.247], [-3.073, 3.548, 7.247], [3.081, 3.546, 7.248], [-6.152, 8.883, 7.249], [-1.538, 7.985, 7.862], [-3.071, 5.329, 7.86], [-0.004, 5.326, 7.861], [-1.53, 2.658, 7.865], [-4.613, 7.998, 7.867], [1.535, 2.669, 7.867], [-3.071, 10.647, 7.868], [-6.153, 10.663, 7.87], [-9.218, 10.647, 7.87], [-1.54, 7.982, 9.762], [-0.006, 5.327, 9.761], [-3.062, 5.334, 9.758], [-1.519, 2.657, 9.766], [1.532, 2.673, 9.769], [-4.609, 8.009, 9.768], [-3.068, 10.642, 9.77], [-9.21, 10.641, 9.774], [-6.153, 10.673, 9.774], [-4.615, 6.222, 10.326], [-3.069, 3.545, 10.324], [3.091, 3.532, 10.354], [-6.16, 8.9, 10.358], [1.53, 0.913, 10.386], [-4.594, 11.52, 10.386], [-0.002, 3.568, 10.395], [-3.06, 8.865, 10.396], [-1.531, 6.216, 10.397], [1.566, 6.173, 12.266], [-4.64, 6.266, 12.269], [-6.242, 9.046, 12.326], [3.171, 3.398, 12.32], [1.437, 1.078, 12.386], [-4.494, 11.355, 12.384], [-0.057, 3.657, 12.412], [-3.004, 8.764, 12.412], [-1.531, 6.209, 12.421], [-8.458, 10.207, 14.163], [-4.741, 9.177, 14.157], [-6.144, 11.522, 14.159], [-0.563, 1.942, 14.158], [-3.34, 6.784, 14.149], [-1.936, 4.352, 14.149], [-2.51, 10.478, 14.156], [-1.133, 8.063, 14.149], [1.678, 3.22, 14.151], [0.274, 5.626, 14.146], [-1.534, 6.207, 15.846], [-2.932, 8.628, 15.859], [-4.319, 11.031, 15.868], [3.532, 2.758, 15.846], [2.158, 5.139, 15.804], [-3.841, 4.872, 15.784], [-5.225, 7.269, 15.809], [-6.6, 9.651, 15.852], [1.254, 1.379, 15.866], [-0.133, 3.784, 15.856], [-1.527, 6.199, 18.329], [-2.915, 8.606, 18.345], [-4.3, 11.008, 18.359], [3.546, 2.747, 18.347], [2.164, 5.138, 18.315], [-3.832, 4.869, 18.3], [-5.21, 7.259, 18.322], [-6.59, 9.65, 18.352], [1.252, 1.392, 18.357], [-0.136, 3.792, 18.34], [-1.059, 8.064, 20.03], [-2.442, 10.459, 20.049], [-8.442, 10.194, 20.058], [-0.605, 1.938, 20.048], [-1.992, 4.336, 20.03], [-3.371, 6.732, 20.037], [-4.752, 9.128, 20.05], [-6.137, 11.526, 20.055], [1.705, 3.272, 20.041], [0.322, 5.67, 20.019], [-1.524, 6.203, 21.727], [-2.911, 8.607, 21.749], [-4.298, 11.007, 21.767], [3.542, 2.747, 21.76], [2.157, 5.142, 21.748], [-3.828, 4.862, 21.745], [-5.203, 7.253, 21.754], [-6.584, 9.649, 21.767], [1.251, 1.397, 21.756], [-0.142, 3.804, 21.731], [-1.54, 6.203, 24.206], [-2.925, 8.622, 24.244], [-4.304, 11.021, 24.281], [3.545, 2.748, 24.27], [2.163, 5.124, 24.254], [-3.835, 4.857, 24.251], [-5.202, 7.241, 24.264], [-6.573, 9.624, 24.282], [1.267, 1.364, 24.251], [-0.136, 3.774, 24.21]]}}, {"contact_face": "(001)", "contact_strains_percent": [-4.4, -5.4], "area_angstrom2": 57.4, "formula": "C63Cu24Ga46Si63", "electron_barrier_eV": 1.96, "hole_barrier_eV": 1.17, "interface_energy_J_per_m2": 1.01, "rough_electron_barrier_at_the_opposite_face_eV": 1.5, "k_mesh": [6, 4, 1], "largest_force_eV_per_angstrom": 0.051, "relaxation_settled": true, "thickest_mixed_layer_angstrom": 0.0, "contact_atoms": 70, "contact_atoms_over_3.6_angstrom_from_the_semiconductors": 56, "structure_from_the_learned_potential": {"lattice_angstrom": [[4.614, 2.664, 0.0], [-7.689, 7.991, 0.0], [2.0, 0.021, 40.672]], "species": ["Cu", "Cu", "Cu", "Cu", "Cu", "Cu", "Cu", "Cu", "Ga", "Ga", "Ga", "Ga", "Ga", "Ga", "Ga", "Si", "Si", "Si", "Si", "Si", "Si", "Si", "C", "C", "C", "C", "C", "C", "C", "Si", "Si", "Si", "Si", "Si", "Si", "Si", "C", "C", "C", "C", "C", "C", "C", "Si", "Si", "Si", "Si", "Si", "Si", "Si", "C", "C", "C", "C", "C", "C", "C", "Si", "Si", "Si", "Si", "Si", "Si", "Si", "C", "C", "C", "C", "C", "C", "C", "Si", "Si", "Si", "Si", "Si", "Si", "Si", "C", "C", "C", "C", "C", "C", "C", "Si", "Si", "Si", "Si", "Si", "Si", "Si", "C", "C", "C", "C", "C", "C", "C", "Si", "Si", "Si", "Si", "Si", "Si", "Si", "C", "C", "C", "C", "C", "C", "C", "Si", "Si", "Si", "Si", "Si", "Si", "Si", "C", "C", "C", "C", "C", "C", "C", "Si", "Si", "Si", "Si", "Si", "Si", "Si", "C", "C", "C", "C", "C", "C", "C", "Ga", "Ga", "Ga", "Ga", "Ga", "Ga", "Ga", "Cu", "Cu", "Cu", "Cu", "Cu", "Cu", "Cu", "Cu", "Ga", "Ga", "Ga", "Ga", "Ga", "Ga", "Ga", "Ga", "Ga", "Ga", "Ga", "Ga", "Ga", "Ga", "Ga", "Ga", "Cu", "Cu", "Cu", "Cu", "Cu", "Cu", "Cu", "Cu", "Ga", "Ga", "Ga", "Ga", "Ga", "Ga", "Ga", "Ga", "Ga", "Ga", "Ga", "Ga", "Ga", "Ga", "Ga", "Ga"], "cartesian_positions_angstrom": [[-1.864, 6.04, -14.646], [-4.247, 4.665, -14.629], [-3.21, 8.364, -14.618], [-0.527, 3.712, -14.617], [1.724, 5.02, -14.596], [-5.566, 6.996, -14.596], [0.804, 1.365, -14.543], [3.11, 2.7, -14.544], [-0.072, 5.468, -12.859], [-1.461, 7.874, -12.86], [1.379, 3.05, -12.824], [-2.83, 10.339, -12.827], [-4.814, 8.462, -12.807], [-1.239, 2.266, -12.811], [-3.044, 5.349, -12.728], [-1.533, 7.982, -10.4], [-1.511, 2.639, -10.401], [-0.008, 5.34, -10.4], [-4.623, 8.029, -10.401], [1.526, 2.693, -10.397], [-3.057, 10.632, -10.397], [-3.065, 5.334, -10.356], [-4.619, 6.235, -9.783], [-3.063, 3.539, -9.782], [1.524, 0.911, -9.769], [3.088, 3.53, -9.769], [-0.008, 3.568, -9.763], [-3.066, 8.866, -9.763], [-1.531, 6.221, -9.747], [-3.07, 3.548, -7.875], [-4.615, 6.224, -7.876], [-0.002, 3.557, -7.87], [1.534, 0.897, -7.872], [3.08, 3.546, -7.872], [-3.074, 8.878, -7.87], [-1.534, 6.219, -7.861], [0.006, 7.108, -7.261], [-6.153, 7.109, -7.259], [1.54, 4.438, -7.258], [-4.613, 9.765, -7.254], [-0.003, 1.781, -7.254], [-3.076, 7.104, -7.252], [-1.539, 4.442, -7.252], [-0.001, 1.779, -5.352], [-6.152, 7.107, -5.354], [-4.614, 9.768, -5.353], [0.003, 7.107, -5.354], [-3.076, 7.106, -5.352], [1.539, 4.441, -5.354], [-1.538, 4.442, -5.352], [1.538, 0.89, -4.724], [-4.614, 6.218, -4.725], [-3.076, 8.881, -4.724], [-3.075, 3.553, -4.725], [-1.537, 6.218, -4.726], [3.076, 3.553, -4.724], [0.0, 3.554, -4.724], [1.538, 0.888, -2.832], [-4.614, 6.215, -2.832], [-3.076, 8.879, -2.832], [-3.076, 3.552, -2.832], [-1.538, 6.215, -2.832], [3.076, 3.552, -2.832], [0.0, 3.552, -2.832], [-4.614, 7.991, -2.209], [-3.076, 5.327, -2.209], [-1.538, 7.991, -2.209], [-1.538, 2.664, -2.209], [0.0, 5.327, -2.209], [0.0, 0.0, -2.209], [1.538, 2.664, -2.209], [-4.614, 7.991, -0.315], [-3.076, 5.327, -0.315], [-1.538, 7.991, -0.315], [-1.538, 2.664, -0.315], [0.0, 5.327, -0.315], [0.0, 0.0, -0.315], [1.538, 2.664, -0.315], [1.538, 0.888, 0.315], [-4.614, 6.215, 0.315], [-3.076, 8.879, 0.315], [-3.076, 3.552, 0.315], [-1.538, 6.215, 0.315], [3.076, 3.552, 0.315], [0.0, 3.552, 0.315], [1.538, 0.888, 2.203], [-4.614, 6.215, 2.203], [-3.076, 8.879, 2.203], [-3.076, 3.552, 2.203], [-1.538, 6.215, 2.203], [3.076, 3.552, 2.203], [0.0, 3.552, 2.203], [0.0, 1.776, 2.826], [-6.152, 7.103, 2.826], [-4.614, 9.767, 2.826], [0.0, 7.103, 2.826], [-3.076, 7.103, 2.826], [1.538, 4.44, 2.826], [-1.538, 4.44, 2.826], [-0.0, 1.776, 4.725], [-6.15, 7.104, 4.725], [-4.614, 9.767, 4.723], [0.001, 7.102, 4.725], [-3.076, 7.102, 4.723], [1.537, 4.439, 4.724], [-1.538, 4.439, 4.724], [1.538, 0.888, 5.357], [-4.613, 6.214, 5.357], [-3.076, 8.878, 5.35], [-3.075, 3.55, 5.356], [-1.539, 6.215, 5.353], [3.075, 3.55, 5.352], [-0.001, 3.552, 5.356], [-3.077, 8.876, 7.239], [3.074, 3.548, 7.244], [-1.54, 6.212, 7.244], [-0.003, 3.552, 7.249], [-3.074, 3.545, 7.249], [1.537, 0.888, 7.25], [-4.612, 6.21, 7.251], [-7.692, 7.984, 7.864], [-1.543, 7.988, 7.864], [-1.535, 2.654, 7.872], [-0.004, 5.33, 7.872], [-4.612, 7.989, 7.87], [1.535, 2.668, 7.873], [-3.072, 5.318, 7.874], [-3.079, 10.642, 9.762], [-1.548, 7.99, 9.762], [-1.529, 2.646, 9.776], [-0.008, 5.34, 9.776], [-4.608, 7.99, 9.772], [1.532, 2.68, 9.779], [-3.062, 5.309, 9.779], [1.53, 0.892, 10.341], [-4.61, 6.199, 10.342], [-0.016, 3.57, 10.376], [-3.064, 3.523, 10.379], [-1.548, 6.23, 10.389], [3.086, 3.531, 10.39], [-3.076, 8.876, 10.391], [1.485, 0.977, 12.303], [-4.554, 6.104, 12.306], [-0.148, 3.777, 12.374], [-2.949, 3.3, 12.379], [-1.626, 6.366, 12.411], [3.165, 3.396, 12.413], [-3.072, 8.88, 12.42], [-2.173, 4.721, 14.166], [1.46, 3.763, 14.168], [-3.498, 7.075, 14.167], [-4.855, 9.429, 14.168], [-0.886, 2.38, 14.179], [0.075, 6.048, 14.181], [-7.262, 8.03, 14.175], [-1.297, 8.354, 14.176], [-5.382, 7.557, 15.843], [0.971, 1.886, 15.864], [-0.367, 4.201, 15.901], [-1.718, 6.532, 15.911], [-3.076, 8.884, 15.911], [3.256, 3.247, 15.913], [-2.703, 2.921, 15.903], [-4.041, 5.239, 15.863], [-5.375, 7.548, 18.36], [0.972, 1.883, 18.373], [-0.374, 4.212, 18.392], [-1.722, 6.547, 18.394], [-3.068, 8.88, 18.394], [3.275, 3.222, 18.396], [-2.687, 2.891, 18.393], [-4.032, 5.221, 18.371], [-4.897, 9.378, 20.11], [1.447, 3.717, 20.112], [0.098, 6.053, 20.11], [-1.245, 8.386, 20.108], [-7.2, 8.049, 20.11], [-0.857, 2.387, 20.113], [-2.207, 4.722, 20.111], [-3.554, 7.053, 20.108], [-5.381, 7.557, 21.842], [0.966, 1.892, 21.85], [-0.38, 4.22, 21.848], [-1.726, 6.551, 21.848], [-3.067, 8.878, 21.852], [3.279, 3.212, 21.845], [-2.685, 2.884, 21.829], [-4.035, 5.223, 21.828], [-5.383, 7.572, 24.348], [0.966, 1.895, 24.365], [-0.38, 4.212, 24.359], [-1.723, 6.539, 24.36], [-3.056, 8.862, 24.367], [3.3, 3.185, 24.35], [-2.672, 2.863, 24.316], [-4.033, 5.222, 24.316]]}, "structure_relaxed_in_r2scan": {"lattice_angstrom": [[4.614, 2.664, 0.0], [-7.689, 7.991, 0.0], [1.999, 0.007, 40.64]], "species": ["Cu", "Cu", "Cu", "Cu", "Cu", "Cu", "Cu", "Cu", "Ga", "Ga", "Ga", "Ga", "Ga", "Ga", "Ga", "Si", "Si", "Si", "Si", "Si", "Si", "Si", "C", "C", "C", "C", "C", "C", "C", "Si", "Si", "Si", "Si", "Si", "Si", "Si", "C", "C", "C", "C", "C", "C", "C", "Si", "Si", "Si", "Si", "Si", "Si", "Si", "C", "C", "C", "C", "C", "C", "C", "Si", "Si", "Si", "Si", "Si", "Si", "Si", "C", "C", "C", "C", "C", "C", "C", "Si", "Si", "Si", "Si", "Si", "Si", "Si", "C", "C", "C", "C", "C", "C", "C", "Si", "Si", "Si", "Si", "Si", "Si", "Si", "C", "C", "C", "C", "C", "C", "C", "Si", "Si", "Si", "Si", "Si", "Si", "Si", "C", "C", "C", "C", "C", "C", "C", "Si", "Si", "Si", "Si", "Si", "Si", "Si", "C", "C", "C", "C", "C", "C", "C", "Si", "Si", "Si", "Si", "Si", "Si", "Si", "C", "C", "C", "C", "C", "C", "C", "Ga", "Ga", "Ga", "Ga", "Ga", "Ga", "Ga", "Cu", "Cu", "Cu", "Cu", "Cu", "Cu", "Cu", "Cu", "Ga", "Ga", "Ga", "Ga", "Ga", "Ga", "Ga", "Ga", "Ga", "Ga", "Ga", "Ga", "Ga", "Ga", "Ga", "Ga", "Cu", "Cu", "Cu", "Cu", "Cu", "Cu", "Cu", "Cu", "Ga", "Ga", "Ga", "Ga", "Ga", "Ga", "Ga", "Ga", "Ga", "Ga", "Ga", "Ga", "Ga", "Ga", "Ga", "Ga"], "cartesian_positions_angstrom": [[-1.862, 6.057, -14.661], [-4.247, 4.675, -14.658], [-3.216, 8.396, -14.636], [-0.514, 3.706, -14.632], [1.722, 5.044, -14.621], [-5.561, 6.996, -14.636], [0.824, 1.353, -14.599], [3.105, 2.74, -14.581], [-0.077, 5.442, -12.87], [-1.472, 7.905, -12.875], [1.379, 2.984, -12.822], [-2.866, 10.384, -12.826], [-4.797, 8.382, -12.803], [-1.278, 2.29, -12.811], [-3.024, 5.307, -12.739], [-1.537, 7.98, -10.411], [-1.514, 2.638, -10.395], [-0.011, 5.336, -10.41], [-4.621, 8.026, -10.392], [1.525, 2.693, -10.389], [-3.059, 10.63, -10.387], [-3.063, 5.33, -10.36], [-4.616, 6.229, -9.784], [-3.066, 3.54, -9.78], [1.529, 0.907, -9.759], [3.086, 3.535, -9.757], [-0.007, 3.566, -9.753], [-3.066, 8.868, -9.75], [-1.532, 6.22, -9.744], [-3.07, 3.547, -7.877], [-4.615, 6.224, -7.879], [-0.006, 3.559, -7.866], [1.534, 0.898, -7.867], [3.082, 3.546, -7.866], [-3.072, 8.874, -7.864], [-1.536, 6.218, -7.863], [0.005, 7.107, -7.255], [-6.151, 7.108, -7.251], [1.54, 4.438, -7.251], [-4.61, 9.765, -7.244], [-0.002, 1.782, -7.244], [-3.076, 7.102, -7.243], [-1.541, 4.442, -7.242], [-0.0, 1.778, -5.349], [-6.151, 7.106, -5.352], [-4.612, 9.767, -5.35], [0.004, 7.105, -5.353], [-3.076, 7.103, -5.349], [1.539, 4.439, -5.352], [-1.539, 4.442, -5.349], [1.538, 0.889, -4.722], [-4.614, 6.216, -4.723], [-3.074, 8.88, -4.722], [-3.075, 3.551, -4.723], [-1.536, 6.218, -4.724], [3.077, 3.552, -4.722], [0.0, 3.554, -4.722], [1.538, 0.888, -2.832], [-4.614, 6.215, -2.832], [-3.076, 8.879, -2.832], [-3.076, 3.552, -2.832], [-1.538, 6.215, -2.832], [3.076, 3.552, -2.832], [0.0, 3.552, -2.832], [-4.614, 7.991, -2.209], [-3.076, 5.327, -2.209], [-1.538, 7.991, -2.209], [-1.538, 2.664, -2.209], [0.0, 5.327, -2.209], [0.0, 0.0, -2.209], [1.538, 2.664, -2.209], [-4.614, 7.991, -0.315], [-3.076, 5.327, -0.315], [-1.538, 7.991, -0.315], [-1.538, 2.664, -0.315], [0.0, 5.327, -0.315], [0.0, 0.0, -0.315], [1.538, 2.664, -0.315], [1.538, 0.888, 0.315], [-4.614, 6.215, 0.315], [-3.076, 8.879, 0.315], [-3.076, 3.552, 0.315], [-1.538, 6.215, 0.315], [3.076, 3.552, 0.315], [0.0, 3.552, 0.315], [1.538, 0.888, 2.203], [-4.614, 6.215, 2.203], [-3.076, 8.879, 2.203], [-3.076, 3.552, 2.203], [-1.538, 6.215, 2.203], [3.076, 3.552, 2.203], [0.0, 3.552, 2.203], [0.0, 1.776, 2.826], [-6.152, 7.103, 2.826], [-4.614, 9.767, 2.826], [0.0, 7.103, 2.826], [-3.076, 7.103, 2.826], [1.538, 4.44, 2.826], [-1.538, 4.44, 2.826], [-0.001, 1.777, 4.727], [-6.152, 7.104, 4.726], [-4.615, 9.768, 4.724], [-0.0, 7.104, 4.726], [-3.076, 7.104, 4.725], [1.538, 4.442, 4.726], [-1.537, 4.44, 4.726], [1.538, 0.889, 5.358], [-4.613, 6.216, 5.358], [-3.077, 8.88, 5.352], [-3.075, 3.553, 5.358], [-1.539, 6.216, 5.354], [3.075, 3.552, 5.355], [0.001, 3.553, 5.357], [-3.078, 8.879, 7.242], [3.076, 3.553, 7.247], [-1.539, 6.218, 7.247], [-0.0, 3.558, 7.252], [-3.072, 3.55, 7.252], [1.536, 0.892, 7.253], [-4.612, 6.215, 7.253], [-7.692, 7.987, 7.866], [-1.543, 7.995, 7.865], [-1.531, 2.66, 7.874], [-0.004, 5.338, 7.873], [-4.614, 7.994, 7.871], [1.536, 2.673, 7.875], [-3.071, 5.323, 7.873], [-3.079, 10.651, 9.766], [-1.548, 7.996, 9.765], [-1.529, 2.656, 9.778], [-0.006, 5.345, 9.777], [-4.605, 8.001, 9.772], [1.537, 2.687, 9.78], [-3.062, 5.322, 9.777], [1.532, 0.902, 10.342], [-4.611, 6.21, 10.34], [-0.012, 3.58, 10.383], [-3.062, 3.535, 10.38], [-1.547, 6.238, 10.398], [3.089, 3.54, 10.398], [-3.073, 8.885, 10.4], [1.49, 0.968, 12.291], [-4.578, 6.156, 12.288], [-0.12, 3.752, 12.371], [-2.954, 3.368, 12.367], [-1.618, 6.343, 12.41], [3.17, 3.431, 12.411], [-3.066, 8.884, 12.421], [-2.184, 4.726, 14.184], [1.461, 3.736, 14.172], [-3.506, 7.071, 14.167], [-4.86, 9.42, 14.164], [-0.889, 2.385, 14.185], [0.082, 6.014, 14.171], [-7.255, 8.026, 14.17], [-1.285, 8.332, 14.166], [-5.381, 7.55, 15.851], [0.977, 1.872, 15.877], [-0.363, 4.192, 15.909], [-1.716, 6.532, 15.906], [-3.075, 8.885, 15.902], [3.256, 3.245, 15.911], [-2.71, 2.917, 15.904], [-4.048, 5.234, 15.869], [-5.374, 7.546, 18.351], [0.974, 1.876, 18.365], [-0.369, 4.205, 18.379], [-1.716, 6.54, 18.372], [-3.068, 8.878, 18.369], [3.271, 3.224, 18.38], [-2.689, 2.892, 18.378], [-4.032, 5.221, 18.356], [-4.894, 9.376, 20.09], [1.448, 3.719, 20.095], [0.101, 6.054, 20.092], [-1.24, 8.381, 20.087], [-7.196, 8.043, 20.09], [-0.854, 2.383, 20.09], [-2.205, 4.717, 20.085], [-3.551, 7.046, 20.083], [-5.38, 7.556, 21.811], [0.962, 1.901, 21.818], [-0.381, 4.228, 21.816], [-1.721, 6.546, 21.817], [-3.061, 8.868, 21.818], [3.285, 3.206, 21.813], [-2.678, 2.881, 21.805], [-4.03, 5.22, 21.803], [-5.392, 7.574, 24.287], [0.954, 1.904, 24.307], [-0.383, 4.212, 24.311], [-1.72, 6.537, 24.311], [-3.047, 8.853, 24.309], [3.303, 3.178, 24.294], [-2.672, 2.853, 24.27], [-4.04, 5.22, 24.267]]}}], "run_times": ["structure search with the learned potential PET-MAD, 4 runs (101 to 250 atoms): 404 to 1,635 s each on 16 vCPUs (AMD EPYC, Intel Xeon).", "r²SCAN relaxation in our DFT code, 2 runs (196 to 250 atoms): 268 to 553 s each on 16 vCPUs (AMD EPYC).", "r²SCAN single point in our DFT code (250 atoms): 2,462 s on 16 vCPUs (Intel Xeon).", "r²SCAN single point in our DFT code (196 atoms): 462 s on 16 vCPUs (AMD EPYC)."]}